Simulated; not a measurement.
{"formula": "CsNa2SbCl6", "space_group": "R3", "property": "Mössbauer parameters", "of": {"nucleus": "121Sb"}, "method": {"name": "r²SCAN+rVV10", "program": "dft", "known_error": "In our tests its isomer shifts missed 16 measured ones by 0.5 mm/s on average, and its quadrupole couplings missed 83 measured ones of various elements, three of them Sb's, by 10% in the median."}, "notes": ["The parameters are for atoms at rest. Velocities are for the γ ray of 37.13 keV. The coupling is eQVzz, for the ground level's tabulated quadrupole moment Q of −543 mb (Stone, IAEA, INDC(NDS)-0833, 2021).", "The isomer shift is against InSb, from the density at the nucleus by a straight line that is fitted to the measured shifts of 16 sites. In our tests that line put InSb itself at +0.47 mm/s, and not at zero. How well it ranks similar crystals hasn't been tested.", "Spin–orbit coupling is left out, which can move the gradients at and beside Sb. In our tests it moved some heavy elements' by next to nothing, and Bi's in Bi₂Se₃ by over half.", "The remaining notes are on the crystal's structure and ground state.", "The gap of a halide in r²SCAN+rVV10 is typically 25 to 35% too narrow, by our tests.", "With spin–orbit coupling a gap in r²SCAN+rVV10 is usually too narrow, so it needn't be nearer the real one than the gap without."], "structure": {"cell": {"a": 7.203, "c": 19.194}, "sites": [["Cs", "3a", 0, 0, 0], ["Na", "3a", 0, 0, 0.216], ["Na", "3a", 0, 0, 0.7435], ["Sb", "3a", 0, 0, 0.5476], ["Cl", "9b", -0.0078, 0.3301, 0.1452], ["Cl", "9b", 0.1326, 0.7784, 0.3022]], "relaxed_in": "r²SCAN+rVV10", "starting_structure": "a calculated one from the Alexandria database"}, "values": {"sites": {"Sb": {"isomer_shift_mm_per_s": -10.12, "quadrupole_coupling_mm_per_s": 1.99, "Vzz_1e21_V_per_m2": -4.53, "asymmetry": 0, "Vzz_axis": "along c"}}}, "ground_state": {"method": "r²SCAN+rVV10", "program": "dft", "energy_above_hull_meV_per_atom": 55, "magnetic_order": "none"}, "notes_on_the_results": {"notes": ["By Löwdin's projections, Sb's valence shell holds 1.94 s and 1.92 p electrons, of which the p orbital along the axis of Vzz holds 0.66 electrons, and the two across it 0.63 each on average. These counts move charge from anions to cations, so they compare only between sites with like neighbours, and to about 0.03 electron. In our tests an imbalance of under 0.2 electron followed the gradient poorly. In a few test crystals an s electron was worth about −19 mm/s of shift, and a p electron +1."]}, "run_times": {"this_property": ["r²SCAN+rVV10 single point with electric field gradients (10 atoms, 5×5×5 k-mesh): 39 s on 4 vCPUs (Intel Xeon).", "r²SCAN+rVV10 single point (10 atoms, 5×5×5 k-mesh): 47 s on 4 vCPUs (Intel Xeon).", "Together these used 5.7 vCPU-minutes."]}}